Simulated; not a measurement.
{"formula": "Cs3SrNi2F9", "space_group": "P-3m1", "property": "refractive index and optical absorption", "method": {"name": "r²SCAN+U by independent particles, moved to HSE06's gap, without excitons, local fields, phonons or spin–orbit coupling", "program": "dft", "known_error": "We have no test on magnets, and in our tests on 54 other crystals with direct gaps over 1.2 eV, it missed the refractive index measured below the gap by 3% on average."}, "notes": ["In a magnet one shift for all transitions is crude, and those within an ion's own shell, which colour many such crystals, are missing.", "The onsets share the error of HSE06's gap. In our tests on 44 magnetic insulators of 3d metals, HSE06 missed the measured gap, mostly an edge of absorption, by 0.7 eV on average, and was usually too wide.", "The remaining notes are on the crystal's structure and ground state.", "In our tests on five chlorides and bromides, the gap in r²SCAN with a U was up to 1.5 eV too narrow. We have tested no fluoride, whose gap may be several eV too narrow.", "r²SCAN+U can choose the wrong magnetic order, or give one to a crystal that really has none."], "structure": {"cell": {"a": 6.149, "c": 7.575}, "sites": [["Cs", "1a", 0, 0, 0], ["Cs", "2d", "1/3", "2/3", 0.3244], ["Sr", "1b", 0, 0, 0.5], ["Ni", "2d", "1/3", "2/3", 0.8469], ["F", "3e", 0.5, 0, 0], ["F", "6i", 0.1812, 0.8188, 0.6888]], "relaxed_in": "r²SCAN+U (U = 2.4 eV on Ni)", "starting_structure": "a calculated one from the Alexandria database"}, "values": {"refractive_index_at_long_wavelengths": 1.57, "electronic_permittivity": 2.47, "refractive_index_at_589_nm": 1.58, "birefringence_at_long_wavelengths": 0.001, "birefringence_at_589_nm": 0.001, "abbe_number": 77, "onset_of_direct_absorption_at_1_per_μm_eV": 6.72, "onset_above_band_gap_eV": 0.32, "onset_of_direct_absorption_at_10_per_μm_eV": 6.77, "direct_absorption_at_589_nm_per_μm": 0, "efficiency_of_an_ideal_solar_cell_0.5_μm_thick_by_direct_absorption_percent": 0.0}, "ground_state": {"method": "r²SCAN+U", "program": "dft", "energy_above_hull_meV_per_atom": 32, "magnetic_order": "antiferromagnetic"}, "notes_on_the_results": {"notes": ["Every transition is moved up by 1.12 eV, which makes the least direct gap 6.44 eV, as in HSE06. The band gap in HSE06 is 6.40 eV, and without phonons nothing is absorbed between the two.", "The transition across r²SCAN+U's least direct gap, at L, is forbidden or nearly so: its Kane energy 2|p|²/m is under 0.01 eV. No transition at that point up to 3.0 eV higher has a mean Kane energy of 1 eV.", "The polarisations' onsets lie close together: their spread, from where one reaches 1 per μm to where all do, is 0.04 eV.", "Up to 13 eV, the mean ε₂, smoothed by 0.1 eV, has 5 peaks, of which the lowest in energy and the most prominent are 1.1 at 6.9 eV, 1.2 at 9.2 eV, 2.5 at 11.1 eV and 2.6 at 12.1 eV."]}, "run_times": {"this_property": ["HSE06 single point with band energies (15 atoms, 18 k-points, bands at 2 k-points, spin-polarised): 46 s on 16 vCPUs (Intel Xeon).", "r²SCAN+U single point with independent-particle optics (15 atoms, 144 k-points, 134 bands, k·p interpolation between the k-points, spin-polarised): 3.1 min on 4 vCPUs (Intel Xeon).", "r²SCAN+U single point with independent-particle optics (15 atoms, 144 k-points, 1 k-point for the optics, 47 empty bands, spin-polarised): 2.0 min on 4 vCPUs (Intel Xeon).", "Together these used 33 vCPU-minutes."]}}